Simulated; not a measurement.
{"formula": "NaAgF4", "space_group": "I4/mcm", "property": "elastic stiffness", "method": {"name": "r²SCAN, from the stresses under strains of about 1% with the atoms relaxed, at 0 K", "program": "dft", "known_error": "In our tests of r²SCAN on semiconductors and insulators without moments, the bulk modulus was typically 6% from the measured one (167 crystals), and the shear modulus 4%, mostly too high (57)."}, "notes": ["The constants are the independent ones, in Voigt's notation, with x along a and y in the plane of a and b.", "The first three moduli are a polycrystal's, as Hill's means of Reuss's and Voigt's bounds, and they give the sound speeds and the Debye temperature. The hydrostatic bulk modulus is a single crystal's, in the limit of zero pressure. The minimum conductivity is Cahill's estimate of what vibrations alone would carry in the same solid fully disordered, at high temperature, and isn't the crystal's.", "An elastically stable crystal can still have unstable vibrations.", "The remaining notes are on the crystal's structure and ground state.", "In our tests on oxides and fluorides of Cu or Ag that is beyond divalent, the gap in r²SCAN was typically 45 to 65% narrower than HSE06's, which may itself be too wide."], "structure": {"cell": {"a": 5.498, "c": 10.462}, "sites": [["Na", "4a", 0, 0, 0.25], ["Ag", "4d", 0, 0.5, 0], ["F", "16l", 0.1791, 0.6791, 0.1273]], "relaxed_in": "r²SCAN", "starting_structure": "a measured one from the Crystallography Open Database"}, "values": {"bulk_modulus_GPa": 42.1, "shear_modulus_GPa": 22.6, "young_modulus_GPa": 57.6, "poisson_ratio": 0.27, "elastically_stable": true, "elastic_constants_GPa": {"C11": 66.1, "C12": 30.4, "C13": 27.0, "C33": 78.3, "C44": 21.8, "C66": 29.1}, "density_g_per_cm3": 4.35, "hydrostatic_bulk_modulus_GPa": 42.0, "bulk_modulus_bounds_GPa": [42.0, 42.1], "shear_modulus_bounds_GPa": [22.3, 22.9], "universal_anisotropy_index": 0.14, "bulk_over_shear_modulus": 1.86, "young_moduli_along_x_y_z_GPa": [49.0, 49.0, 63.2], "linear_compressibilities_along_x_y_z_per_TPa": [8.41, 8.41, 6.97], "longitudinal_sound_speed_km_per_s": 4.08, "transverse_sound_speed_km_per_s": 2.28, "mean_sound_speed_km_per_s": 2.54, "debye_temperature_K": 320, "minimum_lattice_thermal_conductivity_W_per_m_K": 0.86}, "measured": ["Measured: density 4.23 g/cm³ (KBrF4 type, powder, X-ray density)."], "ground_state": {"method": "r²SCAN", "program": "dft", "energy_above_hull_meV_per_atom": 0, "magnetic_order": "none"}, "run_times": {"this_property": ["r²SCAN relaxation in a fixed cell for the elastic constants, 4 runs (12 atoms, 147 k-points, 4 steps): 10 to 11 s each on 16 vCPUs (AMD EPYC), summing to 41 s."]}}